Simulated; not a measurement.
{"formula": "FeRhSb4", "space_group": "P-1", "property": "Mössbauer parameters", "of": {"nucleus": "121Sb"}, "method": {"name": "r²SCAN", "program": "dft", "known_error": "In our tests its isomer shifts missed 16 measured ones by 0.5 mm/s on average, and its quadrupole couplings missed 83 measured ones of various elements, three of them Sb's, by 10% in the median."}, "notes": ["The parameters are for atoms at rest. Velocities are for the γ ray of 37.13 keV. The coupling is eQVzz, for the ground level's tabulated quadrupole moment Q of −543 mb (Stone, IAEA, INDC(NDS)-0833, 2021). A site's number counts its element's sites in the structure's order.", "The hyperfine field rests on the calculated magnetic order, leaves out its orbital and dipolar parts, and isn't given as a value. At Sb in Pd₂MnSb it was 15% too large (Phys. Rev. C 13, OSTI 7362589).", "The isomer shift is against InSb, from the density at the nucleus by a straight line that is fitted to the measured shifts of 16 sites. In our tests that line put InSb itself at +0.47 mm/s, and not at zero. How well it ranks similar crystals hasn't been tested.", "Spin–orbit coupling is left out, which can move the gradients at and beside Sb. In our tests it moved some heavy elements' by next to nothing, and Bi's in Bi₂Se₃ by over half.", "The gradients are those of the magnetic state, whose order, uneven filling of the orbitals or slight distortion can give a site a gradient or an asymmetry that the structure's symmetry forbids.", "The remaining notes are on the crystal's structure and ground state.", "r²SCAN puts the magnetic metals Cr, Fe and Co too low in energy beside many of their compounds, so one that has been made can seem unstable, most of all where that element is among its competing phases.", "r²SCAN can give a metal moments that are too large, or that the real one lacks, and can choose the wrong order."], "structure": {"cell": {"a": 6.57, "b": 6.674, "c": 6.688, "alpha": 62.6, "beta": 89.82, "gamma": 89.92}, "sites": [["Fe", "2i", 0.0008, 0.2514, 0.2372], ["Rh", "2i", 0.5, 0.275, 0.7221], ["Sb", "2i", 0.1371, 0.1563, 0.6388], ["Sb", "2i", 0.1378, 0.6446, 0.1608], ["Sb", "2i", 0.3566, 0.6633, 0.6666], ["Sb", "2i", 0.3601, 0.145, 0.1409]], "relaxed_in": "r²SCAN", "starting_structure": "a calculated one, made by putting other elements into a structure from the Materials Project or the Crystallography Open Database and relaxing it with the learned potential PET-OMat"}, "values": {"sites": {"Sb1": {"isomer_shift_mm_per_s": -0.53, "quadrupole_coupling_mm_per_s": 7.94, "Vzz_1e21_V_per_m2": -18.1, "asymmetry": 0.04, "Vzz_axis": "at 45° to its shortest bond (to Fe)", "contact_hyperfine_field_T": null}, "Sb2": {"isomer_shift_mm_per_s": -0.48, "quadrupole_coupling_mm_per_s": 9.07, "Vzz_1e21_V_per_m2": -20.7, "asymmetry": 0.19, "Vzz_axis": "at 42° to its shortest bond (to Fe)", "contact_hyperfine_field_T": null}, "Sb3": {"isomer_shift_mm_per_s": -0.48, "quadrupole_coupling_mm_per_s": 10.06, "Vzz_1e21_V_per_m2": -22.9, "asymmetry": 0.6, "Vzz_axis": "at 20° to its shortest bond (to Fe)", "contact_hyperfine_field_T": null}, "Sb4": {"isomer_shift_mm_per_s": -0.34, "quadrupole_coupling_mm_per_s": 6.36, "Vzz_1e21_V_per_m2": -14.5, "asymmetry": 0.42, "Vzz_axis": "towards a neighbouring Fe", "contact_hyperfine_field_T": null}}, "mean_isomer_shift_mm_per_s": -0.45}, "ground_state": {"method": "r²SCAN", "program": "dft", "energy_above_hull_meV_per_atom": 90, "magnetic_order": "antiferromagnetic"}, "notes_on_the_results": {"notes": ["At Sb1 the calculation gives a contact hyperfine field of size 6.8 T.", "At Sb2 the calculation gives a contact hyperfine field of size 6.0 T.", "At Sb3 the calculation gives a contact hyperfine field of size 7.1 T.", "At Sb4 the calculation gives a contact hyperfine field of size 5.1 T.", "By Löwdin's projections, Sb1's valence shell holds 1.71 s and 3.34 p electrons, of which the p orbital along the axis of Vzz holds 1.22 electrons, and the two across it 1.06 each on average; Sb2's valence shell holds 1.71 s and 3.35 p electrons, of which the p orbital along the axis of Vzz holds 1.24 electrons, and the two across it 1.06 each on average; Sb3's valence shell holds 1.69 s and 3.27 p electrons, of which the p orbital along the axis of Vzz holds 1.22 electrons, and the two across it 1.02 each on average. These counts move charge from anions to cations, so they compare only between sites with like neighbours, and to about 0.03 electron. In our tests such counts followed large changes of a gradient, but not always those of about 10%. In a few test crystals an s electron was worth about −19 mm/s of shift, and a p electron +1.", "The remaining notes are on the crystal's structure and ground state.", "The crystal's relaxation began in space group P2/m with 6 atoms in the primitive cell, and didn't keep that symmetry."]}, "run_times": {"this_property": ["r²SCAN single point with electric field gradients (24 atoms, 432 k-points, spin-polarised): 5.1 min on 32 vCPUs (Intel Xeon).", "r²SCAN single point with electric field gradients (24 atoms, 224 k-points, spin-polarised): 8.2 min on 16 vCPUs (Intel Xeon).", "r²SCAN single point (24 atoms, 192 k-points, spin-polarised): 2.3 min on 16 vCPUs (AMD EPYC).", "Together these used 5.5 vCPU-hours."]}}